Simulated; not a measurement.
{"formula": "LaYMo2O8", "space_group": "I-4", "property": "a calculation that gave no result", "of": {"calculation": "magnetocrystalline anisotropy", "settings": {"functional": "r2SCAN", "self-consistent": false}}, "method": {"name": "magnetocrystalline anisotropy, for the crystal as relaxed in r²SCAN+U (U = 2.7 eV on Mo)", "program": "dft"}, "notes": ["The remaining notes are on the crystal's structure and ground state.", "The gap in r²SCAN+U may be too narrow, but a U on Mo or W can also open a gap in a crystal that is really a metal.", "r²SCAN+U can choose the wrong magnetic order, or give one to a crystal that really has none.", "A U can give moments to a compound with one d electron that really has none, as it does the metal SrVO₃, and VO₂, whose ions really pair."], "structure": {"cell": {"a": 5.304, "c": 11.351}, "sites": [["La", "2a", 0, 0, 0], ["Y", "2c", 0, 0.5, 0.25], ["Mo", "2b", 0, 0, 0.5], ["Mo", "2d", 0, 0.5, 0.75], ["O", "8g", 0.1529, 0.2577, 0.4166], ["O", "8g", 0.1742, 0.7509, 0.8281]], "relaxed_in": "r²SCAN+U (U = 2.7 eV on Mo)", "starting_structure": "a calculated one from the Alexandria database"}, "ground_state": {"method": "r²SCAN+U", "program": "dft", "energy_above_hull_meV_per_atom": 35, "magnetic_order": "antiferromagnetic"}, "notes_on_the_results": {"notes": ["The anisotropy is not settled, since second variation couldn't be solved, and self-consistent runs alone aren't made for an order of so low a symmetry. The finest k-mesh has 60 points, with a smearing of 0.05 eV."]}, "run_times": {"this_calculation": ["r²SCAN single point with force-theorem magnetic anisotropy, stopped by an error (24 atoms, 32 k-points, spin-polarised): 1.7 min on 16 vCPUs (AMD EPYC).", "r²SCAN single point, 2 runs (24 atoms, spin-polarised): 43 s (32 k-points) and 53 s (60 k-points) on 16 vCPUs (AMD EPYC).", "pymatgen, Ewald sums of magnetic dipoles: 1 s on 4 vCPUs (AMD EPYC).", "Together these used 53 vCPU-minutes."]}}